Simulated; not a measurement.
{"formula": "BaNiRuAs2", "space_group": "I-4m2", "property": "optical response and colour of a metal", "method": {"name": "r²SCAN", "program": "dft", "known_error": "In our tests on 21 metals, its reflectance near 633 nm missed the measured one by 4 percentage points in the median, but by 19 to 28 in copper, TiN and AuAl₂, and in an earlier test by 38 in VN."}, "notes": ["The spectrum is that of independent particles, without local fields or spin–orbit coupling. The free electrons' damping isn't calculated, but taken as 0.1 eV. The transitions between bands are smeared by 0.1 eV, and their lifetimes, which would smooth peaks and dips, are left out.", "A reflectance is a flat surface's at normal incidence, and the colour is that of its mirror reflection in daylight. They and ε are means over polarisations. The film is free-standing and has that mean ε, and the sunlight is AM1.5G. The sphere is far smaller than the wavelength, and a value for a range is a mean over photon energy. The dip is the lowest clear local minimum from 390 to 750 nm, and its place is only rough.", "These are the figures of the magnetic order that is given, and can change much with that order. The plasma energy and colour can be far off if the moments are false.", "The lowest plasmon is taken as the first energy at which ε₁ rises through zero with an ε₂ under 2, or under 5 if that zero is sharp. The strongest peak of energy loss can lie far higher. Over 8 eV ε₁ often grazes zero, so the plasmon can be many eV wide, and another zero could have counted. Its energy hasn't been tested against measurement."], "caution": "The crystal's structure or ground state is in some doubt; see the notes after the results.", "values": {"unscreened_plasma_energy_of_free_electrons_eV": 3.74, "least_unscreened_plasma_energy_over_polarisations_eV": 2.96, "polarisation_of_plasmon_and_onset": "across c", "lowest_plasmon_eV": 13.04, "interband_onset_eV": null, "reflectance_percent": {"450 nm": 36, "550 nm": 36, "633 nm": 44, "650 nm": 45}, "permittivity_at_633_nm": {"ε1": -0.52, "ε2": 11}, "dip_in_reflectance": {"wavelength_nm": 520, "reflectance_percent": 35}, "interband_ε2": {"0.5 eV": 33, "0.75 eV": 20, "1 eV": 18, "1.25 eV": 14, "1.5 eV": 16, "2 eV": 11, "3 eV": 9.0, "5 eV": 7.5}, "plasmonic_quality_−ε1/ε2_at_633_nm": 0.05, "colour_CIELAB": {"L*": 68, "a*": 5, "b*": 2, "C*": 6}, "sunlight_absorbed_by_an_opaque_piece_percent": 52, "daylight_through_a_10_nm_film_percent": 42, "width_of_hyperbolic_range_eV": 0.0, "absorption_of_a_small_sphere_in_water_um2_per_um3": {"400 to 700 nm": 19, "700 to 1350 nm": 8.8}, "mean_interband_ε2_from_800_to_2500_nm": 19}, "structure": {"cell": {"a": 3.992, "c": 12.989}, "sites": [["Ba", "2a", 0, 0, 0], ["Ni", "2c", 0, 0.5, 0.25], ["Ru", "2d", 0, 0.5, 0.75], ["As", "4e", 0, 0, 0.3516]], "relaxed_in": "r²SCAN", "starting_structure": "a calculated one, made by putting other elements into a structure from the Materials Project or the Crystallography Open Database and relaxing it with the learned potential PET-OMat"}, "ground_state": {"method": "r²SCAN", "program": "dft", "energy_above_hull_meV_per_atom": 38, "magnetic_order": "ferromagnetic", "kind_of_order_is_decided_in_this_method": false}, "notes_on_the_results": {"notes": ["The free electrons' plasma energy is 3.74 eV (4.1 across c and 3.0 along c). The plasmon is given for light polarised across c, where the crystal conducts best. That polarisation's ε₁ first rises through zero at 1.29 eV, but with an ε₂ of 15 that is too damped to count as a plasmon. The lowest zero that is sharp, or has little loss, is the plasmon at 13.04 eV.", "Up to 8 eV, the mean ε₂ of the transitions between bands has a local peak of 8.2 at 4.6 eV. For light polarised across c, the ε₂ of the transitions between bands is already over 1 at 0.3 eV, the lowest energy that is looked at, so no onset is given. A clear window, in which it stays under 1 just above the plasmon, is looked for only where the plasmon lies under 5 eV.", "At 633 nm, by axis, ε is −1.3 + 14i across c and 1.1 + 6.3i along c. Depending on the polarisation, it reflects 50% across c and 31% along c, a contrast of 18 points by the unrounded values.", "The absorption of a small sphere of it in water has no strong, clear peak between 0.5 and 5 eV, but rises to 54 μm² per μm³ by 5 eV. The sphere's plasmon needs ε₁ near −3.5 and a small ε₂.", "From 5.58 eV to 7.58 eV, ε₁ is negative for one polarisation and positive for another, and that is the widest of several such stretches. But to count as hyperbolic it has to be larger in size than ε₂ in both, and no such range is 0.05 eV wide. Within that stretch it comes nearest at 6.16 eV, where ε is 0.84 + 4.3i across c and −1.2 + 6.7i along c.", "The remaining notes are on the crystal's structure and ground state.", "The magnetic order is undecided, since the lowest states are too close to rank with confidence. DFT often gives a metal weak moments that the real one lacks, so this one's may not be real."]}, "run_times": {"this_property": ["r²SCAN single point with independent-particle optics (5 atoms, 864 k-points, 85 bands, k·p interpolation between the k-points, spin-polarised): 1.7 min on 4 vCPUs (AMD EPYC)."]}}